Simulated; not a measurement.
{"formula": "Mg2Ni3P", "space_group": "R-3m", "property": "surface energy and work function", "of": {"face": "(0 0 0 1)", "terminations": ["P, with Mg at 0.44 Å beneath it as cut", "Mg, with 3 Ni at 1.36 Å beneath it as cut"]}, "method": {"name": "r²SCAN on a slab", "program": "dft", "known_error": "In our r²SCAN tests, work functions were 0.2 eV too low on average and up to 0.7 (37 faces of 16 crystals), and five elements' mean surface energies within 21% of measurement; compounds' are untested."}, "notes": ["The slab has no spin, so any moment that Ni would take up at the face is left out.", "The surface stress is rough: in our test on one face of a metal, it went from 0.8 to 1.9 N/m with the mesh and the thickness.", "The cut breaks 28.5 Mg–Ni (2.65 Å), 14.2 Mg–Mg (2.98 Å), 14.2 Mg–P (2.88 Å) and 14.2 Ni–P (2.29 Å) bonds per nm², for the two new faces together.", "The slab's two sides differ, so its energy and stress are their means, and any pair of numbers is in the order of the terminations.", "The slab is bare and stoichiometric. A learned potential (PET-OMat) chose its cut and starting positions, from which r²SCAN relaxed it, with its middle held. A reconstruction may have been missed, and no other thickness was tried."], "structure": {"cell": {"a": 4.93, "c": 10.776}, "sites": [["Mg", "6c", 0, 0, 0.3742], ["Ni", "9d", 0.5, 0, 0.5], ["P", "3a", 0, 0, 0]], "relaxed_in": "r²SCAN", "starting_structure": "a calculated one from the Materials Project", "slab": {"atoms": 24, "thickness_A": 14.4, "surface_cell": {"a": 4.93, "b": 4.93, "gamma": 120.0}}}, "values": {"mean_surface_energy_J_per_m2": 1.42, "work_function_eV": [3.72, 3.12], "mean_tensile_surface_stress_averaged_over_directions_N_per_m": 2.1, "outer_atoms_move_out_from_slab_middle_A": [{"P": -0.16}, {"Mg": -0.1}]}, "ground_state": {"method": "r²SCAN", "program": "dft", "energy_above_hull_meV_per_atom": 0, "magnetic_order": "none"}, "notes_on_the_results": {"notes": ["Another cut of this face gives 1.42 J/m²."]}, "run_times": {"this_property": ["The learned potential PET-OMat, first guess at the structure, which DFT may not use (6 atoms): 13 s on 4 vCPUs (AMD EPYC).", "The learned potential PET-OMat, screening and relaxations of candidate slabs, 3 runs (at most 112 atoms): from 33 s (1 face) to 2.2 min (12 faces) on 16 vCPUs (Intel Xeon), summing to 3.4 min.", "r²SCAN relaxation in a fixed cell, 6 runs (cell with vacuum): from 19 s (24 atoms, 64 k-points, 5 steps) to 2.6 min (48 atoms, 40 k-points, 5 steps) on 16 vCPUs (AMD EPYC), summing to 7.7 min.", "r²SCAN single point, 9 runs: from 25 s (24 atoms, 121 k-points, cell with vacuum) to 2.9 min (60 atoms, 72 k-points, cell with vacuum) on 16 vCPUs (AMD EPYC), summing to 12 min.", "r²SCAN single point, 3 runs (6 atoms): from 42 s (2,299 k-points) to 95 s (2,640 k-points) on 4 vCPUs (AMD EPYC), summing to 3.2 min.", "Together these used 6.4 vCPU-hours.", "These runs were for 6 cuts of its faces together."]}}